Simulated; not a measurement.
{"formula": "CsPbI3", "space_group": "Pnma", "property": "the gap, split-off energies, and Rashba and valley splittings of an insulator", "method": {"name": "a study of the band edges with spin–orbit coupling, starting from the crystal as relaxed in r²SCAN+rVV10", "program": "dft", "settings": {"functional": "r2SCAN"}, "run_in": "r²SCAN with spin–orbit coupling", "as_run": ["The DFT code calculated the crystal again in r²SCAN with spin–orbit coupling, self-consistently and with no atom moved."], "in_general": "The DFT code finds the band edges self-consistently with spin–orbit coupling, on the ground state's structure. A Rashba or other linear coefficient is half the slope at which the spins' branches part, from where time reversal joins them. In r²SCAN, split-off energies lie typically 5% under the measurements in Carrier and Wei (arXiv:cond-mat/0403409). One giant Rashba splitting matches Sakano's photoemission (arXiv:1205.3005). The gaps are too narrow. The DFT code gives the levels and spins. Our own scripts take their differences and slopes, and take the crystal field out of a split-off energy by Hopfield's model.", "caveats": ["Two forms have this group. This is the yellow one, and the black perovskite is calculated apart."]}, "notes": ["The DFT code calculated the crystal again in r²SCAN with spin–orbit coupling, self-consistently and with no atom moved.", "The crystal has an inversion, which with time reversal keeps every level twofold, so no band's spins are split."], "values": {"band_gap_with_spin–orbit_coupling_in_r²SCAN_in_eV": 2.16, "split-off_energy_of_the_valence_edge_in_r²SCAN_in_eV": null, "spin_splitting_at_the_valence_edge_in_r²SCAN_in_meV": 0, "linear_coefficient_of_the_valence_edge's_spin_splitting_in_r²SCAN_in_eV_Å": 0, "share_of_Rashba's_pattern_in_the_valence_edge's_spins_in_r²SCAN_in_%": 0, "share_of_the_valence_edge's_spins_on_one_axis_in_r²SCAN_in_%": null, "overall_share_of_the_valence_edge's_spins_on_one_axis_in_r²SCAN_in_%": null, "split-off_energy_of_the_conduction_edge_in_r²SCAN_in_eV": null, "spin_splitting_at_the_conduction_edge_in_r²SCAN_in_meV": 0, "linear_coefficient_of_the_conduction_edge's_spin_splitting_in_r²SCAN_in_eV_Å": 0, "share_of_Rashba's_pattern_in_the_conduction_edge's_spins_in_r²SCAN_in_%": 0, "share_of_the_conduction_edge's_spins_on_one_axis_in_r²SCAN_in_%": null, "overall_share_of_the_conduction_edge's_spins_on_one_axis_in_r²SCAN_in_%": null, "valley_splitting_of_the_valence_edge_in_r²SCAN_in_meV": 0}, "structure": {"cell": {"a": 10.448, "b": 4.789, "c": 17.746}, "sites": [["Cs", "4c", 0.0836, 0.25, 0.1715], ["Pb", "4c", 0.3396, 0.25, 0.9391], ["I", "4c", 0.1999, 0.25, 0.7862], ["I", "4c", 0.3385, 0.25, 0.5022], ["I", "4c", 0.4669, 0.25, 0.1142]], "relaxed_in": "r²SCAN+rVV10", "starting_structure": "a measured one from the Crystallography Open Database"}, "notes_on_the_results": {"notes": ["Band gap with the coupling: 2.16 eV, indirect, from a point near k = (0, 0.15, 0) to a point near k = (0.38, 0, 0), against 2.86 eV without it. At the conduction edge's k-point the direct gap is only 24 meV wider. Here k is in the reciprocal axes of the conventional cell.", "Without the coupling, neither edge is a threefold level that lies clear of the other bands, so no split-off energy is given."]}, "run_times": {"this_calculation": ["r²SCAN single point (20 atoms, 12 k-points): 16 s on 4 vCPUs (AMD EPYC).", "r²SCAN single point (20 atoms, 48 k-points): 11 s on 16 vCPUs (AMD EPYC).", "r²SCAN single point with band energies, 3 runs (20 atoms, 12 k-points): from 9 s (bands at 14 k-points) to 35 s (bands at 24 k-points) on 16 vCPUs, summing to 71 s.", "r²SCAN+SOC single point with band energies (20 atoms, 12 k-points, with a search for the band edges over many further k-points): 68 s on 16 vCPUs (Intel Xeon).", "Together these used 41 vCPU-minutes."]}}